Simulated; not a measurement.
{"formula": "InAl7N8", "space_group": "Cm", "property": "point defect", "of": {"defect": "Si on Al's site", "site": ["Al", "4b", 0.2497, 0.2528, 0.5039]}, "method": {"name": "DD-RSH-CAM supercell at one k-point, with the atoms relaxed from where r²SCAN left them after a search in PBEsol, and corrected for its size, with r²SCAN's changes of energy in a larger supercell of 128 atoms", "program": "VASP 6.6.1, with our DFT code for the band gap and the permittivities, and pydefect 0.10.1 for the correction", "known_error": "Seventeen donors' levels were 0.19 eV from measured ones on average, but the six deeper than 0.1 eV were 0.4 off and the worst 1.7; those tests had no larger supercell and no relaxation in the hybrid."}, "notes": ["A DX centre isn't ruled out, since the search has missed that deep state of charge −1 in other such donors. Only the nearest neighbours are listed, so longer bonds may be left out. An element's sites are numbered in the order in which the structure lists them.", "A shallow level's depth isn't the hybrid's own, since the model takes its mass and permittivity from the study in r²SCAN.", "The remaining notes are on the crystal's structure and ground state.", "The gap in r²SCAN is typically 20 to 30% too narrow, by our tests."], "structure": {"cell": {"a": 10.17, "b": 6.314, "c": 7.463, "beta": 132.77}, "sites": [["In", "2a", 0, 0, 0], ["Al", "2a", 0.0872, 0, 0.6678], ["Al", "2a", 0.5007, 0, 0.0077], ["Al", "2a", 0.5767, 0, 0.6676], ["Al", "4b", 0.2497, 0.2528, 0.5039], ["Al", "4b", 0.3372, 0.2498, 0.1753], ["N", "2a", 0.2086, 0, 0.0022], ["N", "2a", 0.277, 0, 0.6696], ["N", "2a", 0.6919, 0, 0.0059], ["N", "2a", 0.7505, 0, 0.6437], ["N", "4b", 0.0273, 0.2674, 0.1858], ["N", "4b", 0.4389, 0.2528, 0.5055]], "relaxed_in": "r²SCAN", "starting_structure": "an ordered model of a disordered alloy, made by putting other elements into a structure from the Materials Project or the Crystallography Open Database and relaxing it with the learned potential PET-OMat"}, "values": {"host_band_gap_eV": 5.28, "stable_charges": [1, 0], "transition_levels": [{"charges": "+1/0", "above_valence_band_eV": 5.23, "below_conduction_band_eV": 0.06, "kind": "shallow donor"}]}, "ground_state": {"method": "r²SCAN", "program": "our DFT code", "energy_above_hull_meV_per_atom": 46, "magnetic_order": "none"}, "notes_on_the_results": {"notes": ["Charges from +1 to −1 were calculated, in a supercell of 64 atoms whose images lie 9.8 Å apart. There, at one mean-value k-point, away from Γ, VASP relaxed 38 defect structures with PBEsol, and then, with r²SCAN, the best at each charge that the defect held. A relaxation stops, often at its first step in the second functional, once it is predicted to gain under 4 meV more in the first or 8 meV in the second, and that gain is counted. One that runs out of steps may have up to 50 meV left. The size correction (after Kumagai and Oba) uses a static permittivity of 8.2 to 9.5 by axis. Each of three sites of Al had its own search through the charges. The numbers here are for the site Al4, on which the defect costs least in r²SCAN, to within 0.05 eV, at a charge of +1. Of the five sites that Al has, only three were calculated.", "VASP then relaxed the perfect cell and three of the defect's structures in DD-RSH-CAM, on the same lattice. The perfect cell's atoms moved by up to 0.01 Å, which gained 0.01 eV, and the defect's structures were given the same moves beforehand. The valence-band top is the perfect cell's highest level, moved by r²SCAN's step from its k-point to the true top. The gap of 5.28 eV is DD-RSH-CAM's by our DFT code on r²SCAN's structure, plus the 0.02 eV by which relaxing widened it at the cell's k-point. DD-RSH-CAM's share of exact exchange falls from 100% at short range to 22% at long range, which is the inverse of the crystal's electronic permittivity, and is half way between at 0.3 Å.", "With r²SCAN, VASP also relaxed the states that are stable or nearly so in a larger supercell, of 128 atoms whose images lie 12.0 Å apart, and corrected them likewise. That changed their energies by +0.01 eV at +1. DD-RSH-CAM wasn't run in that cell, and its energies at those charges are given the same changes.", "As the Fermi level rises through the gap, the defect's charge goes from +1 to 0. (+1/0) is shallow: no deeper state of its electron was found, and a hydrogen-like model with a calculated band mass of 0.3 free-electron masses binds it by roughly 0.055 eV. No negative state was found to be stable in the gap (though the crossing (+1/−1) lies only 0.35 eV inside the conduction band).", "Counting from the valence-band top, the study from r²SCAN's energies, in HSE06's gap of 4.5 eV, has (+1/0) shallow, about 0.055 eV from the conduction-band bottom by a hydrogen-like model.", "At a charge of +1, it has 4 N at 1.75 to 1.80 Å, where Al had 4 N at 1.86 to 1.92 Å.", "At a charge of −1 it can rearrange, but the best such structure that was found misses being stable by 0.75 eV where it comes nearest: it has 4 N at 1.70 to 1.81 Å, where Al had 4 N at 1.86 to 1.92 Å.", "In DD-RSH-CAM some of the charge is in a band at a charge of 0, so that state is left out.", "The defect's own relaxation in DD-RSH-CAM gained 0.01 eV at +1 and 0.02 eV at −1.", "The levels on the other sites are only for information, and are from r²SCAN's energies in the first supercell, counted from HSE06's valence-band top. On Al5 it costs 0.16 eV more in mid-gap, and has (+1/0) shallow, about 0.055 eV from the conduction-band bottom by a hydrogen-like model. On Al1 it costs 0.26 eV more in mid-gap, and has (+1/0) shallow, about 0.055 eV from the conduction-band bottom by a hydrogen-like model.", "These further numbers aren't settled. A state at a charge of 0 isn't counted, since some of the charge is in a band. If it is counted, then by DD-RSH-CAM's own states, at +1, 0 and −1, (+1/0) lies 0.24 eV inside the conduction band. The energy of so spread an electron depends on the cell. At its one k-point, the perfect crystal's lowest empty level lies 1.01 eV above the conduction-band bottom, and the electron gains up to 0.45 eV by exchange with itself."]}, "run_times": {"this_property": ["Our DFT code, r²SCAN DFPT permittivity and Born charges with their ground state (16 atoms, 63 k-points, 63-point k-mesh for the density and further k-points of its own for the field's response): 12 s on 16 vCPUs (AMD EPYC).", "Our DFT code, RPA@r²SCAN dielectric matrix at one q-point with its ground state (16 atoms, 4 k-points, 734 empty bands, 150 eV screening cutoff): 17 s on 16 vCPUs (AMD EPYC).", "Our DFT code, DD-RSH-CAM single point (16 atoms, 32 k-points): 27 s on 16 vCPUs (AMD EPYC).", "Our DFT code, r²SCAN single point (16 atoms, 63 k-points): 10 s on 4 vCPUs (AMD EPYC).", "Our DFT code, HSE06 single point (16 atoms, 32 k-points): 27 s on 16 vCPUs (AMD EPYC).", "Our DFT code, r²SCAN single point with band energies (16 atoms, 108 k-points, bands at 4 k-points): 10 s on 4 vCPUs (AMD EPYC).", "Our DFT code, r²SCAN DFPT Γ-point phonons, permittivity and Born charges with their ground state (16 atoms, 63 k-points, 63-point k-mesh for the density and further k-points of its own for the field's response): 34 s on 16 vCPUs (Intel Xeon).", "pydefect, finite-size charge corrections, 51 runs: 2 to 3 s each on 4 vCPUs, summing to 1.9 min.", "Its runs, timed or not, include those on the perfect crystal, and the semilocal search for the defect's structures."]}}